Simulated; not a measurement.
{"formula": "PuSbTe", "space_group": "P4/nmm", "property": "Mössbauer parameters", "of": {"nucleus": "121Sb"}, "method": {"name": "r²SCAN+rVV10", "program": "dft", "known_error": "In our tests its isomer shifts missed 16 measured ones by 0.5 mm/s on average, and its quadrupole couplings missed 83 measured ones of various elements, three of them Sb's, by 10% in the median."}, "notes": ["The parameters are for atoms at rest. Velocities are for the γ ray of 37.13 keV. The coupling is eQVzz, for the ground level's tabulated quadrupole moment Q of −543 mb (Stone, IAEA, INDC(NDS)-0833, 2021).", "The hyperfine field rests on the calculated magnetic order, leaves out its orbital and dipolar parts, and isn't given as a value. At Sb in Pd₂MnSb it was 15% too large (Phys. Rev. C 13, OSTI 7362589).", "The isomer shift is against InSb, from the density at the nucleus by a straight line that is fitted to the measured shifts of 16 sites. In our tests that line put InSb itself at +0.47 mm/s, and not at zero. How well it ranks similar crystals hasn't been tested.", "Spin–orbit coupling is left out, which can move the gradients at and beside Pu, Sb and Te. In our tests it moved some heavy elements' by next to nothing, and Bi's in Bi₂Se₃ by over half.", "The gradients are those of the magnetic state, whose order, uneven filling of the orbitals or slight distortion can give a site a gradient or an asymmetry that the structure's symmetry forbids.", "The remaining notes are on the crystal's structure and ground state.", "A partly filled 5f shell has several states in r²SCAN, and a calculation can end in one that is up to 0.1 eV per atom above the lowest, with another gap and another ranking of the magnetic orders. In our tests, r²SCAN's volumes for metals with moments on plutonium ran from 6% too small to 10% too large.", "The ground state's moments on plutonium are the spins alone, without the orbital moments that spin–orbit coupling brings. The real moments on plutonium, and their order, may be quite different, and in many such metals they vanish.", "DFT can miss strong correlation in the 5f bands of plutonium, so the real states at the Fermi level may be quite different.", "r²SCAN+rVV10 can give a metal moments that are too large, or that the real one lacks, and can choose the wrong order."], "values": {"sites": {"Sb": {"isomer_shift_mm_per_s": -1.0, "quadrupole_coupling_mm_per_s": 17.49, "Vzz_1e21_V_per_m2": -39.9, "asymmetry": 0, "Vzz_axis": "along c", "contact_hyperfine_field_T": null}}}, "structure": {"origin_choice": 2, "cell": {"a": 4.324, "c": 9.202}, "sites": [["Pu", "2c", 0.25, 0.25, 0.2778], ["Sb", "2a", 0.75, 0.25, 0], ["Te", "2c", 0.25, 0.25, 0.6337]], "relaxed_in": "r²SCAN+rVV10", "starting_structure": "a calculated one from the Materials Project"}, "ground_state": {"method": "r²SCAN+rVV10", "program": "dft", "energy_above_hull_meV_per_atom": 0, "magnetic_order": "antiferromagnetic"}, "notes_on_the_results": {"notes": ["At Sb the calculation gives a contact hyperfine field of zero.", "By Löwdin's projections, Sb's valence shell holds 1.58 s and 3.26 p electrons, of which the p orbital along the axis of Vzz holds 1.33 electrons, and the two across it 0.96 each on average. These counts move charge from anions to cations, so they compare only between sites with like neighbours, and to about 0.03 electron. In our tests such counts followed large changes of a gradient, but not always those of about 10%. In a few test crystals an s electron was worth about −19 mm/s of shift, and a p electron +1."]}, "run_times": {"this_property": ["r²SCAN+rVV10 single point with electric field gradients, 2 runs (12 atoms, spin-polarised): 30 s (256 k-points) and 40 s (576 k-points) on 16 vCPUs (AMD EPYC).", "r²SCAN+rVV10 single point (12 atoms, 256 k-points, spin-polarised): 32 s on 16 vCPUs (AMD EPYC).", "Together these used 27 vCPU-minutes."]}}